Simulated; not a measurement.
{"material": "amorphous SiO₂/largely crystalline HfO₂ with an oxide layer of Pr, at 10.9×10¹⁴ cations/cm²", "family": "thinner and thicker dipole layers between amorphous silica and largely crystalline hafnia", "design": {"dopant": "Pr", "codopant": null, "share": 50, "cations": 12}, "added_cations_1e14_per_cm2": {"Pr": 10.88}, "method": "Learned potentials made this structure. NEP89 quenched the two films, and PET-MAD relaxed them, and then, with every mass set to 25 u, melted the middle of the stack at 5000 K, held it at 3200 K for 4.5 ps, cooled it to 1400 K in 9 ps and then to 100 K, and relaxed it. r²SCAN in our DFT code at 500 eV (PAW, Γ point, dipole correction) then relaxed it for up to 12 steps, towards 0.12 eV/Å. Atoms tagged 0 stayed where the potentials put them, and those tagged 2 moved as one body. The undoped stacks' and crystalline oxides' values were calculated beforehand in our DFT code, with the same PAW files. A threshold shift is the vacuum step of a blank, which is the same stack with a layer of HfO₂, less this stack's. The learned potential is poor for open 4f shells, so it melted La in place of Pr, and only the DFT relaxation tells the two apart. There Pr is trivalent, with its 4f electrons held in the core, so their levels are left out of the gap. The blank's layer has as many cations as this one. What HSE06 adds to the blank is taken from a blank with eight. No cell was tested for whether bonds still join the silica to the hafnia.", "check_against_measurements": "At this dose the method failed its check. With La, Al and Y, mean shifts from the blank were 0.37 V off, where predicting no shift gives 0.29, though the three came out in the measured order. From the stack with no layer, which wasn't the check's zero, they were 0.20 V off. The measured values were interpolated or scaled from other doses, and the other elements and quantities are unchecked at this one. No measured shift was compared for Pr.", "limits": "There is no silicon channel, gate metal or fixed charge, and the layer was put at the interface by hand. The potentials have no explicit long-range electrostatics. PET-MAD's energies favour large dipoles more than r²SCAN's do, so it probably exaggerates differences between layers. The slab's free faces can set its gap. The melt's height is fixed by an assumed volume for each oxide, which the added thickness mostly repeats.", "note": "This is one small glass. Its step scatters from glass to glass by 0.6 to 1.2 V, depending on the layer, so only the mean of many is a prediction. A state's shares are as our DFT code divides it among the atoms, and another division would give other shares.", "caution": "Some of these results are doubtful; see the notes after them.", "zero_of_the_shifts": "The blank only adds HfO₂ to HfO₂, which should shift nothing, yet its vacuum step lies 0.41 ± 0.05 V from that of the stack with no layer, for an unknown cause. So the zero of these shifts is unsure by about that much, and those from the blank were mostly more negative than the measured ones.", "threshold_shift_of_all_cells_V": {"mean": -0.858, "standard_error": 0.08, "cells": 127, "mean_from_the_stack_with_no_layer": -0.445}, "r2SCAN": {"vacuum_step_hafnia_less_silica_eV": -0.459, "slab_gap_eV": 4.047, "highest_filled_state_shares": {"O": 0.94, "Si": 0.0, "Hf": 0.05, "Pr": 0.01}, "lowest_empty_state_shares": {"O": 0.44, "Si": 0.01, "Hf": 0.11, "Pr": 0.44}, "threshold_shift_V": -0.103, "largest_force_left_eV_per_angstrom": 0.084, "dopants": {"Pr": {"effective_coordination_number": 6.21, "oxygen_bond_angstrom": 2.444, "share_of_its_oxygens_on_Si": 0.38, "share_of_its_oxygens_on_Hf": 0.52}}, "Si_O_Si_bridges": 42, "oxygens_on_one_Si": 12, "O_O_bonds": 0}, "structure_from_the_learned_potentials": {"cell_angstrom": [10.5, 10.5, 31.0], "elements": "O O Si Si Si O O O Si O O Si O O Si O Si O Si Si O O O O O Si O Si O O O O Si O Si Si O O Si O O O O Si O O O O O O Si O O Si O O O O O O Si O Si O Si Si O O O Si Si O O O O O O O Hf O O Hf O Hf O Hf Hf O Hf O Hf Hf O O Hf O O O Hf O O O O O O Hf O O Hf O O Hf O O Hf O Hf O Hf O Hf Hf Hf O Hf O Hf O O O Hf O O O O O O O O O Hf O O Hf Pr Pr O O O Pr O O O O O Pr O Pr O Pr Pr Pr Pr O O O O Pr Pr O Pr O O O", "tags": "111000111001100110111010000111100000001000100111101011110011111010111000221111211121221112211211222122211221112111112111122122111212121122111112111111111111111111111111111111", "positions_angstrom": [[5.021, 10.159, 10.871], [9.618, 6.463, 11.088], [0.707, 6.795, 10.904], [5.177, 0.056, 6.821], [10.236, 8.836, 7.207], [8.065, 0.122, 8.52], [3.088, 3.581, 12.381], [2.314, 10.321, 10.364], [7.823, 1.154, 11.423], [1.141, 4.42, 7.601], [4.697, 5.555, 5.64], [1.694, 2.722, 12.121], [9.17, 0.521, 10.743], [2.021, 5.082, 5.236], [1.091, 3.98, 6.034], [0.722, 8.422, 11.078], [5.616, 9.792, 12.322], [6.965, 6.523, 6.784], [8.962, 9.846, 9.634], [4.82, 4.999, 9.438], [1.163, 6.312, 9.443], [5.476, 10.496, 8.384], [7.916, 6.668, 9.137], [4.266, 1.364, 6.422], [8.49, 2.088, 6.791], [3.159, 6.142, 5.766], [2.283, 10.496, 5.45], [5.35, 0.785, 9.777], [0.459, 3.634, 12.689], [1.636, 2.282, 10.534], [5.064, 6.523, 9.993], [9.384, 10.019, 6.411], [2.674, 8.983, 5.964], [4.204, 9.258, 6.542], [2.622, 1.268, 6.434], [8.585, 3.684, 6.448], [8.774, 4.814, 7.628], [2.877, 6.382, 7.353], [2.493, 1.23, 9.603], [6.706, 0.15, 6.215], [2.934, 7.616, 5.082], [1.292, 8.655, 6.796], [2.124, 9.331, 12.99], [8.154, 0.487, 6.942], [1.854, 2.555, 5.856], [8.21, 8.708, 10.531], [3.223, 4.712, 9.265], [6.712, 9.848, 15.683], [8.208, 2.332, 12.413], [9.471, 7.399, 7.014], [4.607, 4.222, 12.231], [7.084, 4.106, 5.857], [8.324, 8.613, 13.762], [8.157, 9.46, 15.082], [6.684, 1.558, 10.305], [5.524, 8.176, 12.31], [10.009, 3.853, 5.601], [5.543, 4.683, 8.004], [3.267, 7.94, 11.052], [1.37, 6.27, 12.25], [8.134, 7.084, 10.661], [5.234, 4.069, 10.724], [2.192, 9.098, 11.404], [2.164, 1.002, 7.994], [4.614, 7.123, 11.456], [2.068, 5.464, 8.417], [9.248, 8.808, 16.135], [4.041, 1.738, 9.675], [7.076, 0.06, 12.413], [8.352, 6.4, 7.646], [6.032, 5.204, 6.53], [10.206, 9.215, 8.788], [9.427, 3.299, 24.273], [1.921, 10.16, 23.654], [2.181, 1.663, 22.116], [10.144, 6.61, 20.198], [7.664, 4.299, 19.105], [0.093, 9.259, 18.404], [3.364, 8.56, 24.103], [3.082, 4.874, 18.321], [5.385, 8.295, 18.593], [6.328, 6.514, 18.648], [10.005, 8.643, 25.918], [5.891, 3.646, 22.85], [1.952, 1.565, 25.579], [3.132, 1.523, 23.916], [9.572, 0.056, 17.216], [2.338, 5.124, 22.008], [7.588, 2.359, 18.534], [4.181, 3.342, 24.069], [8.738, 1.38, 24.068], [0.7, 0.168, 21.999], [3.0, 8.134, 22.117], [6.862, 4.716, 24.814], [6.001, 10.361, 22.961], [2.318, 3.285, 20.266], [9.818, 6.993, 24.032], [7.264, 7.706, 25.844], [5.989, 6.58, 24.893], [10.466, 5.195, 17.329], [9.932, 10.135, 23.778], [1.556, 3.515, 23.78], [2.033, 8.611, 25.733], [6.971, 1.92, 23.209], [9.848, 5.883, 14.313], [0.678, 6.886, 25.493], [1.775, 6.775, 23.794], [3.108, 1.687, 18.353], [6.136, 7.342, 21.942], [4.903, 6.532, 20.365], [1.944, 4.99, 25.802], [1.852, 0.069, 18.631], [10.14, 3.6, 20.156], [0.263, 8.765, 21.518], [3.94, 1.852, 20.432], [7.461, 6.73, 20.527], [8.771, 5.203, 24.034], [5.082, 5.69, 23.021], [0.869, 3.356, 21.788], [2.858, 8.893, 18.208], [1.086, 6.926, 21.747], [3.075, 5.136, 24.094], [0.564, 3.348, 25.474], [8.028, 7.149, 18.002], [8.434, 8.503, 24.439], [9.947, 1.383, 25.761], [3.793, 8.439, 20.109], [10.222, 5.118, 22.315], [5.708, 1.697, 19.333], [7.431, 10.296, 24.437], [3.438, 5.081, 20.293], [9.968, 5.174, 25.814], [10.019, 1.749, 22.389], [5.448, 8.351, 23.656], [7.674, 4.451, 22.205], [4.75, 1.357, 22.224], [3.993, 6.726, 25.154], [4.359, 10.484, 24.341], [4.832, 3.736, 21.038], [7.488, 6.827, 23.44], [8.84, 5.077, 20.636], [7.653, 9.043, 22.228], [4.513, 1.349, 15.852], [0.739, 10.233, 25.367], [1.155, 7.146, 17.773], [0.041, 8.031, 13.779], [1.004, 0.668, 16.75], [1.605, 7.287, 15.447], [8.888, 0.508, 15.119], [5.546, 10.395, 17.625], [6.636, 2.433, 16.886], [4.833, 0.027, 13.506], [1.883, 3.461, 15.737], [7.244, 6.288, 11.695], [1.667, 1.521, 13.221], [10.378, 2.372, 14.805], [5.38, 9.13, 21.229], [2.902, 0.25, 14.695], [9.384, 2.169, 17.493], [8.811, 8.654, 20.054], [6.593, 1.769, 14.479], [8.589, 4.65, 12.677], [4.378, 3.472, 16.908], [0.61, 0.754, 20.04], [4.299, 5.845, 12.451], [5.908, 5.344, 17.116], [8.415, 3.565, 14.827], [8.472, 5.462, 16.329], [1.869, 5.313, 14.258], [2.284, 6.896, 20.029], [0.984, 3.29, 18.158], [7.967, 0.178, 18.508], [5.542, 3.631, 13.387], [3.214, 10.397, 20.254]]}, "structure_after_r2SCAN": {"cell_angstrom": [10.5, 10.5, 31.0], "elements": "O O Si Si Si O O O Si O O Si O O Si O Si O Si Si O O O O O Si O Si O O O O Si O Si Si O O Si O O O O Si O O O O O O Si O O Si O O O O O O Si O Si O Si Si O O O Si Si O O O O O O O Hf O O Hf O Hf O Hf Hf O Hf O Hf Hf O O Hf O O O Hf O O O O O O Hf O O Hf O O Hf O O Hf O Hf O Hf O Hf Hf Hf O Hf O Hf O O O Hf O O O O O O O O O Hf O O Hf Pr Pr O O O Pr O O O O O Pr O Pr O Pr Pr Pr Pr O O O O Pr Pr O Pr O O O", "tags": "111000111001100110111010000111100000001000100111101011110011111010111000221111211121221112211211222122211221112111112111122122111212121122111112111111111111111111111111111111", "positions_angstrom": [[5.056, 10.256, 10.846], [9.698, 6.577, 11.08], [0.797, 6.875, 10.913], [5.177, 0.056, 6.821], [10.236, 8.836, 7.207], [8.065, 0.122, 8.52], [3.069, 3.7, 12.278], [2.365, 10.44, 10.39], [7.868, 1.274, 11.266], [1.141, 4.42, 7.601], [4.697, 5.555, 5.64], [1.684, 2.863, 11.941], [9.233, 0.617, 10.654], [2.021, 5.082, 5.236], [1.091, 3.98, 6.034], [0.842, 8.504, 11.1], [5.714, 9.862, 12.256], [6.965, 6.523, 6.784], [8.987, 9.879, 9.624], [4.833, 5.012, 9.455], [1.198, 6.346, 9.444], [5.476, 10.496, 8.384], [7.975, 6.7, 9.142], [4.266, 1.364, 6.422], [8.49, 2.088, 6.791], [3.159, 6.142, 5.766], [2.283, 10.496, 5.45], [5.364, 0.853, 9.729], [0.457, 3.766, 12.515], [1.639, 2.433, 10.361], [5.072, 6.547, 9.977], [9.384, 10.019, 6.411], [2.674, 8.983, 5.964], [4.204, 9.258, 6.542], [2.622, 1.268, 6.434], [8.585, 3.684, 6.448], [8.774, 4.814, 7.628], [2.877, 6.382, 7.353], [2.523, 1.309, 9.566], [6.706, 0.15, 6.215], [2.934, 7.616, 5.082], [1.292, 8.655, 6.796], [2.246, 9.502, 13.015], [8.154, 0.487, 6.942], [1.854, 2.555, 5.856], [8.211, 8.77, 10.51], [3.235, 4.72, 9.261], [7.046, 9.893, 15.377], [8.19, 2.497, 12.213], [9.471, 7.399, 7.014], [4.61, 4.304, 12.262], [7.084, 4.106, 5.857], [8.675, 8.69, 13.435], [8.478, 9.5, 14.768], [6.714, 1.642, 10.164], [5.657, 8.246, 12.242], [10.009, 3.853, 5.601], [5.543, 4.683, 8.004], [3.369, 8.056, 11.074], [1.478, 6.344, 12.246], [8.194, 7.152, 10.662], [5.262, 4.106, 10.766], [2.299, 9.219, 11.437], [2.164, 1.002, 7.994], [4.694, 7.19, 11.447], [2.068, 5.464, 8.417], [9.595, 8.85, 15.803], [4.07, 1.818, 9.611], [7.175, 0.158, 12.278], [8.352, 6.4, 7.646], [6.032, 5.204, 6.53], [10.206, 9.215, 8.788], [10.065, 3.178, 23.927], [2.559, 10.039, 23.308], [2.804, 1.577, 21.768], [10.757, 6.499, 19.815], [8.342, 4.178, 18.725], [0.606, 9.112, 18.044], [4.002, 8.439, 23.757], [3.611, 4.721, 17.911], [5.957, 8.365, 18.288], [6.892, 6.63, 18.322], [10.643, 8.522, 25.572], [6.504, 3.495, 22.474], [2.59, 1.444, 25.233], [3.77, 1.402, 23.57], [10.058, -0.032, 16.936], [2.967, 4.98, 21.637], [8.101, 2.219, 18.284], [4.819, 3.221, 23.723], [9.376, 1.26, 23.723], [1.35, 0.046, 21.643], [3.637, 7.958, 21.799], [7.5, 4.595, 24.468], [6.639, 10.244, 22.616], [2.926, 3.147, 19.879], [10.456, 6.872, 23.686], [7.902, 7.586, 25.498], [6.627, 6.459, 24.547], [11.19, 4.904, 16.742], [10.57, 10.014, 23.432], [2.194, 3.394, 23.434], [2.67, 8.49, 25.387], [7.618, 1.792, 22.823], [10.015, 5.878, 14.258], [1.316, 6.765, 25.147], [2.413, 6.654, 23.448], [3.731, 1.366, 18.105], [6.732, 7.213, 21.608], [5.505, 6.419, 19.986], [2.582, 4.87, 25.456], [2.358, -0.148, 18.361], [10.798, 3.543, 19.79], [0.908, 8.636, 21.168], [4.491, 1.697, 20.134], [8.06, 6.642, 20.178], [9.409, 5.082, 23.688], [5.716, 5.568, 22.669], [1.484, 3.245, 21.427], [3.38, 8.705, 17.96], [1.698, 6.782, 21.423], [3.713, 5.015, 23.748], [1.202, 3.227, 25.128], [8.681, 7.106, 17.727], [9.072, 8.382, 24.093], [10.585, 1.262, 25.415], [4.366, 8.328, 19.812], [10.838, 5.02, 21.965], [6.324, 1.472, 19.186], [8.069, 10.176, 24.091], [4.038, 4.937, 19.895], [10.606, 5.053, 25.468], [10.661, 1.631, 22.045], [6.086, 8.23, 23.31], [8.285, 4.324, 21.833], [5.359, 1.255, 21.919], [4.631, 6.606, 24.808], [4.997, 10.363, 23.995], [5.415, 3.606, 20.685], [8.122, 6.716, 23.082], [9.446, 4.973, 20.273], [8.274, 8.947, 21.873], [4.942, 1.481, 15.644], [1.377, 10.112, 25.021], [1.637, 6.944, 17.611], [0.384, 8.069, 13.746], [1.512, 0.607, 16.524], [1.931, 7.216, 15.342], [9.217, 0.538, 14.816], [5.87, 10.537, 17.318], [7.041, 2.366, 16.715], [4.985, 0.111, 13.446], [2.476, 3.14, 15.379], [7.299, 6.32, 11.66], [1.615, 1.617, 12.959], [10.484, 2.404, 14.61], [5.966, 9.016, 20.919], [3.074, 0.761, 14.542], [9.869, 2.112, 17.107], [9.412, 8.574, 19.748], [6.871, 1.712, 14.273], [8.734, 4.767, 12.594], [4.911, 3.718, 16.23], [1.096, 0.644, 19.697], [4.386, 5.93, 12.467], [6.485, 5.425, 16.826], [8.514, 3.561, 14.63], [8.94, 5.226, 16.269], [1.852, 5.219, 14.292], [2.896, 6.731, 19.71], [1.64, 3.038, 17.792], [8.569, 0.094, 18.275], [5.396, 3.682, 13.532], [3.608, 10.213, 20.085]]}, "notes_on_the_results": {"known_limit": "Where our DFT code holds a lanthanide's 4f shell in the core, it uses pslibrary's PAW files with an added f projector. That projector was set by agreement with VASP, so a repeat in VASP isn't wholly independent. "}, "run_times": ["melt and quench of 2 cells with the learned potential PET-MAD, 64 runs (174 atoms): 2,315 to 6,805 s each on 4 vCPUs (AMD EPYC, Intel Xeon).", "r²SCAN relaxation in our DFT code, 128 runs (174 atoms): 188 to 1,014 s each on 16 vCPUs (AMD EPYC, Intel Xeon).", "HSE06 single point in our DFT code, 4 runs (174 atoms): 614 to 946 s each on 16 vCPUs (AMD EPYC, Intel Xeon)."]}